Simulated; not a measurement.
{"formula": "Cu2Al2Te3Se", "space_group": "C2", "property": "point defect", "of": {"defect": "Se on Te's site", "site": ["Te", "4c", 0.2498, 0.7359, 0.7594]}, "method": {"name": "r²SCAN+rVV10 supercell at one k-point, searched from several starting structures in PBEsol, corrected for its size, and set against HSE06's band edges", "program": "VASP 6.6.1, with our DFT code for the band edges and the permittivity, and pydefect 0.10.1 for the correction", "known_error": "This sort of defect wasn't checked systematically, but donors' levels deeper than 0.1 eV were 0.4 eV from measured ones on average, and anion vacancies' 0.6 eV; formation energies were 0.5 eV off for Schottky and Frenkel pairs, nearly all in halides, and a like calculation of neutral oxygen vacancies was 0.8 eV off."}, "notes": ["Charges from +2 to −2 were calculated, in a supercell of 48 atoms whose images lie 11.0 Å apart. There, at one mean-value k-point, away from Γ, VASP relaxed 16 defect structures with PBEsol, and then, with r²SCAN+rVV10, the best at each charge that the defect held. A relaxation stops, often at its first step in the second functional, once it is predicted to gain under 4 meV more in the first or 8 meV in the second, and that gain is counted. One that runs out of steps may have up to 50 meV left. The size correction (after Kumagai and Oba) uses a static permittivity of 9.7 to 10.1 by axis. Of two sites it is on the one that is lowest at a charge of 0, by 0.08 eV in PBEsol. Its other charges were started only there, and on another site its levels may differ.", "An electron that might trap itself beside it wasn't sought. Only the nearest neighbours are listed, so longer bonds may be left out.", "The remaining notes are on the crystal's structure and ground state.", "r²SCAN+rVV10 puts Cu's and Ag's filled d levels too high, so such a compound's gap is typically 0.6 to 1.1 eV too narrow, and can close."], "structure": {"cell": {"a": 13.076, "b": 5.901, "c": 5.909, "beta": 116.39}, "sites": [["Cu", "4c", 0.1195, 0, 0.8569], ["Al", "4c", 0.1204, 0.474, 0.3827], ["Te", "2a", 0, 0.7421, 0], ["Te", "4c", 0.2498, 0.7359, 0.7594], ["Se", "2b", 0, 0.236, 0.5]], "relaxed_in": "r²SCAN+rVV10", "starting_structure": "a calculated one from the Open Quantum Materials Database"}, "values": {"host_band_gap_eV": 2.05, "stable_charges": [0], "transition_levels": [], "formation_energy_with_fermi_level_at_valence_band_top_eV": {"0": 0.05, "-1": 2.62, "-2": 4.29}, "formation_energy_with_fermi_level_in_mid_gap_eV": 0.05, "growth_for_these_energies": {"favours_the_defect": "most", "chemical_potentials_from_elements_at_0_K_eV": {"Se": -0.69, "Te": -0.01}, "in_equilibrium_with": ["the phases into which the crystal would decompose, in its place", "solid CuAlSe₂ from the Materials Project", "solid CuAlTe₂ from the Materials Project"]}}, "ground_state": {"method": "r²SCAN+rVV10", "program": "our DFT code", "energy_above_hull_meV_per_atom": 13, "magnetic_order": "none"}, "notes_on_the_results": {"notes": ["Aligned by the mean electrostatic potential, HSE06's valence-band top lies 0.53 eV below r²SCAN+rVV10's, and its conduction-band bottom 0.10 eV above r²SCAN+rVV10's, whose gap is 1.42 eV with the supercell's settings. These values leave out spin–orbit coupling, which narrows the ground state's gap by 0.10 eV. Unless it is said below, a deep level stays put while those edges move, so its depth changes by that edge's shift.", "The defect is neutral at every Fermi level, with no level in the gap. No negative state was found to be stable in the gap (though the crossing (0/−2) lies only 0.07 eV inside the conduction band).", "At a charge of 0, it has 2 Cu at 2.44 Å and 2 Al at 2.44 Å, where Te had 2 Cu at 2.56 Å and 2 Al at 2.62 Å.", "At a charge of −2 it or the atoms near it can rearrange, but the best such structure that was found misses being stable by 0.15 eV where it comes nearest: it has 2 Al at 2.40 Å and 1 Cu at 2.45 Å, where Te had 2 Cu at 2.56 Å and 2 Al at 2.62 Å (of which 1 Cu is now 3.96 Å away), and one Cu atom has moved 1.4 Å away from the defect's site.", "These energies put the crystal 13 meV per atom above its competing phases of other formulas, which is within the functional's error, so it is taken as level with them, which narrows the chemical potentials' range or fixes them."]}, "run_times": {"this_property": ["Our DFT code, r²SCAN single point, 2 runs (8 atoms): 12 s (48 k-points) and 21 s (200 k-points) on 4 vCPUs (AMD EPYC).", "Our DFT code, r²SCAN single point with band energies, 3 runs (8 atoms): from 11 s (48 k-points, bands at 20 k-points) to 24 s (48 k-points, bands at 106 k-points) on 4 vCPUs (AMD EPYC), summing to 57 s.", "Our DFT code, HSE06 single point with band energies (8 atoms, 75 k-points, bands at 3 k-points): 2.0 min on 16 vCPUs (AMD EPYC).", "Our DFT code, r²SCAN DFPT Γ-point phonons, permittivity and Born charges with their ground state (8 atoms, 128 k-points, further k-points of its own for the field's response): 1.7 min on 16 vCPUs (AMD EPYC).", "pydefect, finite-size charge corrections, 14 runs: 2 to 3 s each on 4 vCPUs (AMD EPYC), summing to 39 s.", "Its runs, timed or not, include those on the perfect crystal, and any on an element, but not those behind its hull of competing phases."]}}